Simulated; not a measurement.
{"material": "amorphous SiO₂/largely crystalline HfO₂ with an oxide layer of 75% Sn and 25% Mo", "family": "dipole layers between amorphous silica and largely crystalline hafnia", "design": {"dopant": "Sn", "codopant": "Mo", "share": 25}, "added_cations_1e14_per_cm2": {"Mo": 1.81, "Sn": 5.44}, "method": "Learned potentials made this structure. NEP89 quenched the two films, and PET-MAD relaxed them, and then, with every mass set to 25 u, melted the middle of the stack at 5000 K, held it at 3200 K for 4.5 ps, cooled it to 1400 K in 9 ps and then to 100 K, and relaxed it. r²SCAN at 500 eV (PAW, Γ point, dipole correction) then relaxed it for up to 12 steps, towards 0.12 eV/Å. Atoms tagged 0 stayed where the potentials put them, and those tagged 2 moved as one body. The undoped stacks' and crystalline oxides' values were calculated beforehand in the DFT code, with the same PAW files. A threshold shift is the vacuum step of a blank, which is the same stack with a layer of HfO₂, less this stack's.", "check_against_measurements": "This method missed its check: for six elements, differences between mean shifts were 0.32 V off, where 0.25 was allowed and predicting no change gives 0.44. That supports a large change's direction, and not its size. The other quantities are unchecked. No measured shift was compared for Mo. No measured shift was compared for Sn.", "limits": "There is no silicon channel, gate metal or fixed charge, and the layer was put at the interface by hand. The potentials have no explicit long-range electrostatics. PET-MAD's energies favour large dipoles more than r²SCAN's do, so it probably exaggerates differences between layers. The slab's free faces can set its gap. The melt's height is fixed by an assumed volume for each oxide, which the added thickness mostly repeats.", "note": "This is one small glass. Its step scatters from glass to glass by 0.6 to 1.2 V, depending on the layer, so only the mean of many is a prediction. A state's shares are as the DFT code divides it among the atoms, and another division would give other shares.", "zero_of_the_shifts": "The blank only adds HfO₂ to HfO₂, which should shift nothing, yet its vacuum step lies 0.26 ± 0.05 V from that of the stack with no layer, for an unknown cause. So the zero of these shifts is unsure by about that much, and those from the blank were mostly more negative than the measured ones. This layer's mean shift is negative from the blank and positive from the stack with no layer, so the calculation doesn't show which way it moves a threshold.", "threshold_shift_of_all_cells_V": {"mean": -0.128, "standard_error": 0.074, "cells": 120, "mean_from_the_stack_with_no_layer": 0.146}, "r2SCAN": {"vacuum_step_hafnia_less_silica_eV": -0.722, "slab_gap_eV": 1.974, "highest_filled_state_shares": {"Si": 0.0, "O": 0.96, "Hf": 0.04, "Sn": 0.0, "Mo": 0.0}, "lowest_empty_state_shares": {"Si": 0.01, "O": 0.39, "Hf": 0.01, "Sn": 0.01, "Mo": 0.58}, "threshold_shift_V": 0.326, "largest_force_left_eV_per_angstrom": 0.109, "dopants": {"Mo": {"effective_coordination_number": 3.89, "oxygen_bond_angstrom": 1.8, "share_of_its_oxygens_on_Si": 0.25, "share_of_its_oxygens_on_Hf": 0.38}, "Sn": {"effective_coordination_number": 4.91, "oxygen_bond_angstrom": 2.014, "share_of_its_oxygens_on_Si": 0.46, "share_of_its_oxygens_on_Hf": 0.54}}, "Si_O_Si_bridges": 40, "oxygens_on_one_Si": 16, "O_O_bonds": 0}, "structure_from_the_learned_potentials": {"cell_angstrom": [10.5, 10.5, 31.0], "elements": "Si O O Si Si Si Si O O Si Si O Si O O O O O O Si O O Si O O O O Si O Si O Si O O O O O O Si O O O Si O Si O Si Si O Si O Si Si O O Si O O O O O O O Si O Si O O O O O O O O O O Hf O O O O O O Hf Hf O Hf Hf Hf Hf O Hf O O Hf Hf Hf O O O O O O Hf Hf O O O O O O O Hf O O Hf O O O O O Hf O Hf O O O O O O O Hf O Hf O Hf Hf O O O Hf O Hf Hf Sn Mo O Sn O O O O O O O O O O O Sn O O O Mo Sn O O Sn Sn O", "tags": "11100111110010101000110110011010100010101011100001110010100110110111010111121121121111111211121121112122112111212211122121112212122112112111221111111111111111111111111111", "positions_angstrom": [[9.311, 1.369, 15.643], [10.06, 10.447, 9.877], [3.541, 9.109, 12.305], [3.596, 3.694, 6.797], [5.059, 10.08, 8.617], [4.272, 4.914, 12.022], [0.902, 7.503, 14.896], [0.062, 2.808, 11.796], [1.428, 3.712, 13.762], [2.023, 8.622, 12.266], [6.963, 6.134, 8.384], [6.933, 4.547, 8.675], [9.981, 9.694, 11.298], [4.485, 0.013, 5.406], [8.462, 6.232, 15.821], [4.47, 0.942, 7.921], [3.112, 1.101, 14.177], [0.477, 1.61, 8.064], [4.698, 9.013, 7.469], [1.615, 8.083, 7.256], [1.893, 8.014, 13.771], [10.348, 6.08, 9.511], [4.222, 6.594, 6.75], [0.288, 5.601, 12.046], [8.064, 3.434, 11.008], [10.227, 4.294, 7.406], [6.672, 10.283, 8.783], [4.812, 9.636, 11.496], [3.685, 5.543, 13.386], [5.058, 1.201, 6.403], [9.328, 4.16, 13.609], [3.952, 9.093, 6.005], [0.934, 9.809, 12.066], [4.401, 7.62, 5.469], [2.312, 8.982, 6.046], [0.42, 6.954, 7.183], [1.17, 5.992, 15.307], [8.428, 6.353, 7.682], [3.007, 3.656, 9.664], [5.656, 6.439, 7.492], [9.73, 8.068, 11.144], [4.059, 3.789, 8.344], [4.787, 2.158, 11.228], [3.349, 2.256, 10.446], [7.232, 3.238, 9.642], [4.502, 2.638, 5.953], [7.608, 0.792, 7.884], [0.862, 3.185, 7.881], [8.03, 2.126, 8.756], [6.548, 7.064, 11.367], [7.475, 8.54, 14.996], [0.245, 6.787, 10.904], [9.959, 5.845, 7.922], [2.048, 3.235, 6.781], [7.702, 6.692, 12.467], [10.395, 0.1, 8.318], [6.978, 6.981, 9.796], [1.39, 3.783, 9.308], [3.802, 5.15, 6.148], [4.344, 9.622, 9.95], [5.103, 0.693, 11.862], [8.996, 0.065, 7.455], [0.714, 8.382, 16.244], [6.76, 2.721, 14.771], [0.916, 9.347, 8.057], [0.208, 4.122, 12.708], [5.85, 2.504, 10.072], [6.028, 8.58, 11.698], [6.688, 1.162, 6.568], [1.719, 7.496, 11.115], [2.917, 7.122, 7.664], [3.253, 4.837, 10.755], [9.147, 10.255, 16.048], [1.594, 3.501, 20.895], [7.87, 2.077, 15.831], [6.698, 0.366, 25.594], [10.202, 0.911, 19.52], [2.178, 0.305, 16.339], [8.628, 6.142, 23.953], [8.906, 7.59, 21.768], [10.484, 9.633, 18.624], [9.892, 4.102, 23.212], [8.4, 1.352, 18.701], [7.667, 3.135, 19.675], [9.085, 8.302, 19.685], [6.154, 6.21, 22.696], [3.787, 9.202, 20.242], [5.838, 6.195, 20.699], [0.202, 2.478, 22.303], [5.225, 5.942, 24.463], [2.663, 10.479, 19.124], [5.574, 2.39, 22.569], [6.573, 4.383, 20.78], [3.538, 9.534, 24.421], [6.913, 10.226, 20.872], [10.224, 6.056, 22.661], [7.564, 7.72, 23.247], [3.647, 0.16, 21.566], [2.769, 3.237, 15.999], [3.958, 5.569, 16.472], [6.61, 4.944, 25.437], [1.082, 2.223, 18.819], [0.33, 7.643, 23.717], [5.458, 9.985, 24.403], [1.87, 6.683, 20.394], [6.291, 8.439, 21.554], [7.372, 2.809, 23.504], [0.518, 8.201, 20.888], [6.729, 1.784, 20.877], [3.095, 7.977, 21.794], [1.95, 2.605, 23.338], [6.726, 4.352, 14.776], [2.702, 0.677, 23.166], [6.023, 8.013, 24.573], [8.925, 4.447, 18.479], [6.45, 0.638, 18.006], [0.022, 5.603, 20.721], [6.343, 0.398, 22.786], [4.584, 4.229, 23.44], [5.34, 10.387, 19.552], [3.471, 6.674, 24.965], [2.999, 4.243, 22.238], [3.764, 5.626, 20.908], [2.981, 1.986, 19.618], [8.506, 9.4, 23.865], [9.85, 0.934, 23.308], [9.545, 2.781, 20.564], [8.862, 2.529, 25.543], [4.298, 1.526, 17.738], [1.798, 5.768, 22.931], [4.418, 1.42, 23.99], [0.372, 4.171, 19.274], [6.405, 2.73, 18.146], [8.14, 1.058, 24.424], [1.533, 5.589, 18.713], [10.213, 9.397, 22.545], [8.264, 4.185, 24.638], [8.907, 7.737, 17.598], [0.89, 0.798, 21.253], [7.645, 6.735, 19.608], [2.421, 7.801, 23.721], [1.416, 9.732, 23.469], [4.71, 3.593, 17.336], [1.49, 1.907, 14.996], [8.047, 5.58, 14.003], [4.646, 7.068, 17.418], [7.128, 2.063, 13.363], [8.804, 2.003, 12.302], [9.982, 1.456, 14.144], [5.815, 10.308, 16.343], [8.827, 0.028, 12.06], [5.87, 5.272, 18.071], [9.85, 7.725, 14.332], [7.547, 9.482, 19.014], [4.788, 3.385, 12.316], [3.518, 3.681, 18.817], [5.313, 2.449, 15.471], [0.019, 1.994, 16.475], [5.426, 5.925, 11.562], [4.15, 0.713, 15.809], [9.003, 10.088, 20.922], [2.47, 8.028, 19.052], [6.166, 7.437, 16.757], [8.91, 8.431, 15.832], [7.759, 5.944, 17.731], [4.909, 7.499, 19.212], [3.614, 8.365, 16.792], [1.765, 9.358, 17.663], [2.71, 4.887, 14.92], [4.039, 2.681, 21.299]]}, "structure_after_r2SCAN": {"cell_angstrom": [10.5, 10.5, 31.0], "elements": "Si O O Si Si Si Si O O Si Si O Si O O O O O O Si O O Si O O O O Si O Si O Si O O O O O O Si O O O Si O Si O Si Si O Si O Si Si O O Si O O O O O O O Si O Si O O O O O O O O O O Hf O O O O O O Hf Hf O Hf Hf Hf Hf O Hf O O Hf Hf Hf O O O O O O Hf Hf O O O O O O O Hf O O Hf O O O O O Hf O Hf O O O O O O O Hf O Hf O Hf Hf O O O Hf O Hf Hf Sn Mo O Sn O O O O O O O O O O O Sn O O O Mo Sn O O Sn Sn O", "tags": "11100111110010101000110110011010100010101011100001110010100110110111010111121121121111111211121121112122112111212211122121112212122112112111221111111111111111111111111111", "positions_angstrom": [[9.008, 1.493, 15.566], [10.056, 10.519, 9.872], [3.427, 9.178, 12.336], [3.596, 3.694, 6.797], [5.059, 10.08, 8.617], [4.202, 4.971, 12.016], [0.636, 7.709, 14.963], [-0.083, 2.926, 11.794], [1.201, 3.89, 13.734], [1.895, 8.718, 12.322], [6.963, 6.134, 8.384], [6.933, 4.547, 8.675], [9.888, 9.773, 11.28], [4.485, 0.013, 5.406], [8.125, 6.429, 15.875], [4.47, 0.942, 7.921], [2.806, 1.339, 13.94], [0.477, 1.61, 8.064], [4.698, 9.013, 7.469], [1.615, 8.083, 7.256], [1.68, 8.166, 13.845], [10.339, 6.12, 9.504], [4.222, 6.594, 6.75], [0.138, 5.736, 12.04], [7.998, 3.507, 10.977], [10.227, 4.294, 7.406], [6.672, 10.283, 8.783], [4.706, 9.678, 11.501], [3.51, 5.604, 13.33], [5.058, 1.201, 6.403], [9.159, 4.341, 13.612], [3.952, 9.093, 6.005], [0.801, 9.896, 12.11], [4.401, 7.62, 5.469], [2.312, 8.982, 6.046], [0.42, 6.954, 7.183], [0.942, 6.21, 15.406], [8.428, 6.353, 7.682], [3.0, 3.679, 9.653], [5.656, 6.439, 7.492], [9.64, 8.162, 11.072], [4.059, 3.789, 8.344], [4.746, 2.194, 11.238], [3.321, 2.286, 10.442], [7.194, 3.235, 9.617], [4.502, 2.638, 5.953], [7.608, 0.792, 7.884], [0.862, 3.185, 7.881], [8.03, 2.126, 8.756], [6.474, 7.123, 11.342], [7.135, 8.553, 14.784], [0.159, 6.886, 10.884], [9.959, 5.845, 7.922], [2.048, 3.235, 6.781], [7.673, 6.801, 12.388], [10.395, 0.1, 8.318], [6.909, 7.003, 9.777], [1.39, 3.783, 9.308], [3.802, 5.15, 6.148], [4.289, 9.673, 9.942], [5.006, 0.726, 11.898], [8.996, 0.065, 7.455], [0.295, 8.666, 16.235], [6.556, 2.939, 14.616], [0.916, 9.347, 8.057], [-0.002, 4.263, 12.673], [5.837, 2.471, 10.081], [5.918, 8.623, 11.679], [6.688, 1.162, 6.568], [1.625, 7.59, 11.167], [2.917, 7.122, 7.664], [3.24, 4.889, 10.708], [8.651, 10.401, 15.838], [0.921, 4.177, 20.887], [7.649, 2.352, 15.759], [6.086, 1.036, 25.529], [9.597, 1.45, 19.414], [1.982, 0.403, 16.052], [8.016, 6.813, 23.888], [8.283, 8.239, 21.704], [9.948, 10.143, 18.559], [9.28, 4.772, 23.147], [7.819, 1.816, 18.679], [6.999, 3.652, 19.567], [8.554, 8.781, 19.637], [5.566, 6.853, 22.61], [3.267, 9.8, 20.18], [5.22, 6.604, 20.648], [-0.471, 3.151, 22.244], [4.614, 6.613, 24.398], [2.123, 11.123, 19.003], [5.006, 3.056, 22.447], [5.886, 4.779, 20.876], [2.927, 10.204, 24.356], [6.381, 10.823, 20.794], [9.611, 6.734, 22.585], [6.953, 8.391, 23.182], [2.971, 0.818, 21.413], [2.444, 3.4, 15.915], [3.63, 5.701, 16.399], [5.998, 5.614, 25.372], [0.384, 2.877, 18.786], [-0.282, 8.314, 23.652], [4.846, 10.655, 24.338], [1.331, 7.281, 20.357], [5.639, 9.164, 21.564], [6.76, 3.479, 23.439], [-0.031, 8.797, 20.917], [6.062, 2.327, 20.765], [2.568, 8.594, 21.749], [1.338, 3.276, 23.273], [6.52, 4.562, 14.571], [2.09, 1.348, 23.101], [5.412, 8.684, 24.508], [8.342, 4.92, 18.432], [5.991, 0.945, 17.8], [-0.612, 6.302, 20.611], [5.732, 1.068, 22.721], [3.972, 4.9, 23.375], [4.85, 10.832, 19.428], [2.86, 7.344, 24.9], [2.35, 4.863, 22.298], [3.143, 6.165, 20.867], [2.109, 2.46, 19.932], [7.895, 10.07, 23.8], [9.239, 1.604, 23.244], [8.863, 3.332, 20.531], [8.251, 3.2, 25.478], [4.062, 1.649, 17.29], [1.187, 6.439, 22.866], [3.807, 2.09, 23.925], [-0.24, 4.794, 19.242], [5.921, 3.033, 17.995], [7.528, 1.729, 24.359], [1.061, 6.121, 18.714], [9.599, 10.031, 22.524], [7.652, 4.856, 24.573], [8.415, 8.12, 17.55], [0.408, 1.547, 21.16], [7.061, 7.195, 19.607], [1.81, 8.472, 23.656], [0.805, 10.403, 23.404], [4.174, 3.724, 17.271], [1.229, 2.032, 14.922], [7.918, 5.787, 14.006], [4.177, 7.266, 17.366], [7.001, 2.164, 13.286], [8.672, 2.072, 12.245], [9.738, 1.639, 14.1], [5.6, 10.451, 16.106], [8.705, 0.104, 11.996], [5.4, 5.53, 18.191], [9.588, 7.786, 14.32], [7.052, 9.907, 18.98], [4.735, 3.449, 12.289], [3.052, 3.736, 18.786], [5.071, 2.663, 15.181], [-0.224, 1.827, 16.484], [5.368, 5.991, 11.617], [4.001, 0.898, 15.432], [8.492, 10.697, 20.848], [1.922, 8.669, 19.034], [5.731, 7.682, 16.724], [8.528, 8.576, 15.703], [7.191, 6.406, 17.722], [4.31, 7.843, 19.117], [3.101, 8.435, 16.703], [1.221, 9.909, 17.588], [2.423, 5.082, 14.838], [3.318, 3.276, 21.393]]}, "run_times": ["melt and quench of 2 cells with the learned potential PET-MAD, 64 runs (170 atoms): 3,435 to 5,877 s each on 4 vCPUs (AMD EPYC, Intel Xeon).", "r²SCAN relaxation, 128 runs (170 atoms): 149 to 1,060 s each on 16 vCPUs (AMD EPYC, Intel Xeon).", "HSE06 single point, 3 runs (170 atoms): 478 to 799 s each on 16 vCPUs (AMD EPYC, Intel Xeon)."]}